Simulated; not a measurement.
{"formula": "Ba2B6O9(OH)4", "space_group": "P2_1", "property": "an insulator's band gap by Slater's half-occupation idea, a semilocal stand-in for GW", "method": {"name": "the DFT-1/2 method, starting from the crystal as relaxed in r²SCAN", "program": "VASP 6.6.1; Quantum ESPRESSO 7.5 for the free atoms' tabulated potentials", "run_in": "PBEsol-1/2", "in_general": "Ferreira, Marques and Teles's method (2008) adds to PBEsol the change in an atom's potential on losing half an electron, cut off to give the widest gap. It is self-consistent, without spin–orbit coupling. Against Tran and Blaha's measured gaps (2017), ours average 0.3 eV too wide for 32 semiconductors (at worst 1.0), and too narrow for five wide-gap oxides (0.5), seven wide-gap halides (1.0), and copper(I) oxide and halides (0.9). Quantum ESPRESSO's atomic code gives that change in the potential, and VASP the levels. Our own scripts trim the change, add it to the PAW data, choose the shells and radii, and find the band edges.", "caveats": ["Its base functional and its rule for d shells were kept here partly because the alternatives overshot measured gaps further, and this crystal may have been among those compared."]}, "structure": {"cell": {"a": 6.837, "b": 8.721, "c": 8.474, "beta": 100.68}, "sites": [["Ba", "2a", 0.1952, 0, 0.2822], ["Ba", "2a", 0.2458, 0.1397, 0.7638], ["H", "2a", 0.184, 0.8017, 0.6051], ["H", "2a", 0.3228, 0.5477, 0.7381], ["H", "2a", 0.3789, 0.8387, 0.0062], ["H", "2a", 0.4416, 0.2692, 0.2095], ["B", "2a", 0.0721, 0.3544, 0.0574], ["B", "2a", 0.0955, 0.3638, 0.3667], ["B", "2a", 0.1403, 0.6344, 0.0527], ["B", "2a", 0.355, 0.5699, 0.4089], ["B", "2a", 0.367, 0.463, 0.9636], ["B", "2a", 0.4577, 0.2935, 0.4526], ["O", "2a", 0.0083, 0.5158, 0.0344], ["O", "2a", 0.0375, 0.2944, 0.2075], ["O", "2a", 0.063, 0.7747, 0.0794], ["O", "2a", 0.0823, 0.8736, 0.5573], ["O", "2a", 0.162, 0.5273, 0.3614], ["O", "2a", 0.2507, 0.2705, 0.4657], ["O", "2a", 0.2669, 0.465, 0.7924], ["O", "2a", 0.2802, 0.337, 0.039], ["O", "2a", 0.3351, 0.6137, 0.0411], ["O", "2a", 0.4087, 0.7232, 0.4078], ["O", "2a", 0.4171, 0.9459, 0.0173], ["O", "2a", 0.4879, 0.721, 0.6908], ["O", "2a", 0.4973, 0.962, 0.5481]], "relaxed_in": "r²SCAN", "starting_structure": "a measured one from the Crystallography Open Database"}, "values": {"band_gap_in_PBEsol-1/2_in_eV": 8.4, "excess_of_the_least_direct_gap_over_the_band_gap_in_PBEsol-1/2_in_eV": 0}, "notes_on_the_results": {"notes": ["Band gap in PBEsol-1/2, by VASP, on the structure that r²SCAN gave: 8.40 eV, direct, at Γ.", "In plain PBEsol, the valence top's projection on the atoms' orbitals is 98% O p. Half an electron was taken from O 2p.", "The radius was scanned on a coarser k-mesh, where plain PBEsol gives a gap of 5.34 eV. With O 2p's potential cut off at 1.24, 1.45 and 1.70 Å, the gap is 8.07, 8.41 and 7.95 eV, so 1.43 Å was taken, at the peak of a curve through those.", "With the correction, the projection is 98% O p at the valence top, and 44% O s and 14% O p at the conduction bottom. Only 29% of the bottom projects on the atoms' orbitals, so much of it lies outside their spheres, which those shares don't show.", "Band gap in r²SCAN itself, by our DFT code in the ground state: 6.06 eV, direct, at Γ."]}, "run_times": {"this_calculation": ["VASP, PBEsol-1/2 ground state and band-edge search, with the coarser runs that choose the correction (50 atoms, 24 k-points): 26 min on 16 vCPUs (AMD EPYC)."]}}